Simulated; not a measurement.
{"molecule": "CrOBr3", "what": "How tribromooxochromium ionises, takes up an electron and breaks into ions, in the gas", "formula": "Br3CrO", "about": "Each species is calculated as one molecule in vacuum, in its lowest form found. Molecules are chosen to fill series, and some have never been made.", "series": ["The ions of MOBr3, in the gas", "The ions of Cr(O)X3, in the gas", "The ions of CrOBrₙ, in the gas", "Ions by the loss of O from MOBr3, in the gas", "Ions by the loss of O from Cr(O)X3, in the gas", "Ions by the loss of O from CrOBrₙ, in the gas", "Ions by the loss of Br from MOBr3, in the gas", "Ions by the loss of X from Cr(O)X3, in the gas", "Ions by the loss of Br from CrOBrₙ, in the gas"], "method": {"program": "PySCF 2.15.1, with density fitting. Our own code converges most of its orbitals, by direct minimisation, moves the atoms, and does some of its sums in a faster order.", "structures": "Relaxed in ωB97X-D3(BJ) and def2-TZVP (def2-SVP on C and H past 12 atoms), with core potentials beyond Kr, and with diffuse s and p functions for an anion. Differences of its forces gave the harmonic vibrations. Hirshfeld's charges and spins rest on spherical, spin-restricted Hartree–Fock atoms in their ground configurations, with fractional fillings.", "search": "A neutral's shapes, conformers and spins were searched with the learned potential OrbMol-v2, and then with DFT. Each ion was relaxed in its likely spins, first in def2-SVP, from the neutral's structure, from forms that the potential proposed and, with up to 8 atoms, from stretched and bent ones. It's the lowest form that any start reached, even if its bonds changed. Other isomers weren't searched for, and may lie lower. For CrOBr3⁺ and CrBr3⁺, a low form with other bonds that the search had passed over was then tried in ωB97M-V. Whatever its spin, such a further form is given only if, with the shared terms, it's over 0.05 eV below the first in ωB97M-V, and below it in another functional too.", "energies": "Differences of single points on those structures, with all electrons and scalar relativity (X2C), in x2c-TZVPPall with diffuse s, p and d functions (on H, x2c-TZVPall with a diffuse s). Each electronic state is the lowest found in ωB97X-D3(BJ), and the other methods start from it. Open shells are unrestricted, and so is a singlet where that was found to lower it. The main method is ωB97M-V, whose VV10 term is added after convergence, and B2GP-PLYP is a double hybrid. Each species has the spin that is lowest in ωB97M-V, unless all three other functionals put another lower. PBE0, and r²SCAN more so, tend to spread a hole or an extra electron too widely, which makes such ions too stable. An anion counts only if it holds its electron, in ωB97M-V and at its own structure, since the energy of one that doesn't depends on the basis.", "CCSD(T)": "On BHandHLYP's determinant of the same state, in x2c-QZVPPall with diffuse s to f functions (on H, x2c-TZVPPall with diffuse s and p). The empty orbitals are cut to the natural ones with fillings over about 10⁻⁴, and MP2 adds the rest. The valence is correlated, with the outer core of groups 1 to 12 and the filled d shell of groups 13 and 14. It isn't extrapolated to a complete basis.", "shared_terms": "Every method's value includes the same spin–orbit shift, from two-component X2C with Boettger's screening, in a split-valence basis, with 30% exact and 70% non-collinear Slater exchange, whose spin part is scaled where a transition metal's spin would otherwise change. In tests that scaling itself lowered a state by up to 0.14 eV (2% of an ionisation energy), and which states had it isn't recorded. The shift can also miss much of a degenerate level's lowering, which matters most in small radicals of heavy metals. Adiabatic values and thresholds are for 0 K, with the same unscaled zero-point energies. Vertical ones have none. An affinity is positive where the anion lies below the neutral.", "neutrals_whose_search_was_refined_in_PBE0-D3(BJ)_in_dft": ["CrBr3"]}, "checks_against_measurements": ["On 24 measured vertical ionisation energies of transition metals' compounds (d⁰ and d¹⁰ halides and oxides, metallocenes and two carbonyls), ωB97M-V is off by a mean of 0.22 eV (2.3%), which passes the limit of 5% that was set beforehand, as do its trends. It had no case like this one, so this counts as unchecked.", "On 23 measured adiabatic ionisation energies of transition metals' compounds (small oxides, carbonyls, Cp compounds and three monofluorides), ωB97M-V is off by a mean of 0.22 eV (2.9%), which passes the limit of 5% that was set beforehand, as do its trends. It had no case like this one, so this counts as unchecked.", "On 36 measured adiabatic electron affinities of transition metals' compounds (mostly oxides and carbonyls, with only two halides), ωB97M-V is off by a mean of 0.20 eV (9.8%), which passes the limit of 12% that was set beforehand, as do its trends. It had no case like this one, so this counts as unchecked.", "On 14 measured vertical detachment energies (two thirds of them of metal halides' closed-shell anions), ωB97M-V is off by a mean of 0.13 eV (2.7%), but that is too few to judge. It gave no value for 1 more. Its mean signed error is -2.0%, and its largest is 0.22 eV. Its differences between related molecules are 17% off, and 5 of the 5 that are clearly not zero have the right sign. The other methods' mean errors are PBE0-D3(BJ) 11.1% on 14, r²SCAN-D4 15.0% on 14, B2GP-PLYP-D3(BJ) 5.4% on 14, CCSD(T) 1.2% on 14.", "On 16 measured thresholds of dissociative ionisation (of halomethanes, three hydrides and three carbonyls), ωB97M-V is off by a mean of 0.25 eV (2.1%), which passes the limit of 3% that was set beforehand, as do its trends. It had no case like this one, so this counts as unchecked.", "Vertical affinities and the other thresholds have no check of their own."], "check_of_the_search": "120 of these molecules, of up to 25 atoms, were drawn at random and calculated again from other starts, with twice the search. Of 63 main-group ones, 59 kept their ionisation energies and adiabatic affinity within 0.05 eV (about 0.5% of an ionisation energy), and in 1 a value changed by over 0.2 eV or only one search found the ion. Of 57 with a transition metal, 54 kept their ionisation energies and adiabatic affinity within 0.05 eV (about 0.5% of an ionisation energy), and in none a value changed by over 0.2 eV or only one search found the ion.", "check_in_a_second_code": "Psi4 1.11 repeated ωB97M-V's single points for 56 small molecules drawn at random, from its own first guess and with no search for the electronic state. Of 99 adiabatic ionisation energies and affinities, 88 agree within 0.02 eV (about 0.2% of an ionisation energy, or 1% of an affinity), and 9 differ by over 0.1 eV. In 8 of those Psi4's total energies are the higher, as they would be if it stopped in a higher state. The median difference is 0.3 meV. ", "doubts": ["Some of these results are doubtful; see the notes after them."], "ionisation": {"vertical_ionisation_energy": {"eV": {"ωB97M-V": 10.14, "PBE0-D3(BJ)": 9.81, "r²SCAN-D4": 9.25, "B2GP-PLYP-D3(BJ)": 6.82, "CCSD(T)": 9.27}, "agreement": "They agree on its sign, and span 3.32 eV (33% of ωB97M-V's).", "of_which_eV": {"spin–orbit": -0.02}}, "adiabatic_ionisation_energy": {"eV": {"ωB97M-V": 9.88, "PBE0-D3(BJ)": 9.6, "r²SCAN-D4": 9.13, "B2GP-PLYP-D3(BJ)": 6.8, "CCSD(T)": 9.17}, "agreement": "They agree on its sign, and span 3.08 eV (31% of ωB97M-V's).", "of_which_eV": {"zero-point": 0.03, "spin–orbit": -0.01}}, "the_ion's_relaxation_from_the_neutral's_structure_in_ωB97M-V_eV": -0.3, "the_orbital_that_is_emptied_in_ωB97M-V": {"percent_on": {"Cr 3d": 54, "Br 4p": 39}, "rms_radius_Å": 1.6, "without_that_electron_it_is_a": "singlet"}}, "attachment": {"vertical_electron_affinity": {"eV": {"ωB97M-V": 4.22, "PBE0-D3(BJ)": 3.94, "r²SCAN-D4": 3.45, "B2GP-PLYP-D3(BJ)": 4.3, "CCSD(T)": 3.75}, "agreement": "They agree on its sign, and span 0.85 eV (20% of ωB97M-V's).", "of_which_eV": {"spin–orbit": -0.02}}, "adiabatic_electron_affinity": {"eV": {"ωB97M-V": 4.66, "PBE0-D3(BJ)": 4.37, "r²SCAN-D4": 3.89, "B2GP-PLYP-D3(BJ)": 4.74, "CCSD(T)": 4.22}, "agreement": "They agree on its sign, and span 0.85 eV (18% of ωB97M-V's).", "of_which_eV": {"zero-point": 0.02, "spin–orbit": -0.01}}, "anion's_vertical_detachment_energy": {"eV": {"ωB97M-V": 4.99, "PBE0-D3(BJ)": 4.64, "r²SCAN-D4": 4.07, "B2GP-PLYP-D3(BJ)": 5.86, "CCSD(T)": 4.64}, "agreement": "They agree on its sign, and span 1.79 eV (36% of ωB97M-V's).", "of_which_eV": {"spin–orbit": -0.07}}, "the_ion's_relaxation_from_the_neutral's_structure_in_ωB97M-V_eV": -0.43, "the_extra_electron's_orbital_in_the_relaxed_anion_in_ωB97M-V": {"percent_on": {"Cr 3d": 55, "Br 4p": 35, "O 2p": 7}, "rms_radius_Å": 1.7, "without_that_electron_it_is_a": "doublet"}}, "breaking": {"a_threshold_is": "The least energy that an electron has to bring, for two parts at rest in their lowest forms. An ion can appear later than that, since no barrier or rate of breaking is calculated, and attachment happens only at the molecule's resonances, which aren't calculated either. A negative threshold means that the step gives out energy. To break a bond into neutrals or an ion pair, an electron usually has to excite the molecule first, which can take several eV more than the energy given. Only the breaks that are listed were calculated, and another, such as one within a ligand or the loss of H2 or HX, may need less.", "breaks": [{"parts": [{"species": "CrBr3", "name": "chromium tribromide", "spins": {"CrBr3": "quartet", "CrBr3⁺": "triplet", "CrBr3⁻": "quintet"}, "in_ωB97M-V_eV": {"adiabatic ionisation energy": 10.02, "adiabatic electron affinity": 4.05}}, {"species": "O", "name": "oxygen atom", "spins": {"O": "triplet", "O⁺": "quartet", "O⁻": "doublet"}, "in_ωB97M-V_eV": {"adiabatic ionisation energy": 13.79, "adiabatic electron affinity": 1.47}}], "thresholds": [{"bond dissociation energy at 0 K": "CrOBr3 → CrBr3 + O", "eV": {"ωB97M-V": 3.61, "PBE0-D3(BJ)": 3.73, "r²SCAN-D4": 4.74, "B2GP-PLYP-D3(BJ)": 4.06, "CCSD(T)": 4.53}, "agreement": "They agree on its sign, and span 1.13 eV (31% of ωB97M-V's).", "of_which_eV": {"zero-point": -0.1, "spin–orbit": 0.01}}, {"dissociative ionisation": "e⁻ + CrOBr3 → CrBr3⁺ + O + 2 e⁻", "eV": {"ωB97M-V": 13.63, "PBE0-D3(BJ)": 13.47, "r²SCAN-D4": 14.02, "B2GP-PLYP-D3(BJ)": 14.14, "CCSD(T)": 14.14}, "agreement": "They agree on its sign, and span 0.67 eV (5% of ωB97M-V's).", "of_which_eV": {"zero-point": -0.1, "spin–orbit": -0.03}, "dissociation_energy_of_CrOBr3⁺_into_these_in_ωB97M-V_eV": 3.75}, {"dissociative ionisation": "e⁻ + CrOBr3 → CrBr3 + O⁺ + 2 e⁻", "eV": {"ωB97M-V": 17.4, "PBE0-D3(BJ)": 17.56, "r²SCAN-D4": 18.43, "B2GP-PLYP-D3(BJ)": 17.7, "CCSD(T)": 18.04}, "agreement": "They agree on its sign, and span 1.03 eV (6% of ωB97M-V's).", "of_which_eV": {"zero-point": -0.1, "spin–orbit": 0.01}, "dissociation_energy_of_CrOBr3⁺_into_these_in_ωB97M-V_eV": 7.52}, {"dissociative attachment": "e⁻ + CrOBr3 → CrBr3⁻ + O", "eV": {"ωB97M-V": -0.44, "PBE0-D3(BJ)": -0.04, "r²SCAN-D4": 1.31, "B2GP-PLYP-D3(BJ)": 0.24, "CCSD(T)": 0.66}, "agreement": "They disagree on its sign, and span 1.75 eV (398% of ωB97M-V's).", "of_which_eV": {"zero-point": -0.12, "spin–orbit": 0.02}, "dissociation_energy_of_CrOBr3⁻_into_these_in_ωB97M-V_eV": 4.22}, {"dissociative attachment": "e⁻ + CrOBr3 → CrBr3 + O⁻", "eV": {"ωB97M-V": 2.14, "PBE0-D3(BJ)": 2.37, "r²SCAN-D4": 3.25, "B2GP-PLYP-D3(BJ)": 2.68, "CCSD(T)": 3.14}, "agreement": "They agree on its sign, and span 1.11 eV (52% of ωB97M-V's).", "of_which_eV": {"zero-point": -0.1, "spin–orbit": 0.01}, "dissociation_energy_of_CrOBr3⁻_into_these_in_ωB97M-V_eV": 6.8}, {"ion pair": "e⁻ + CrOBr3 → CrBr3⁺ + O⁻ + e⁻", "eV": {"ωB97M-V": 12.16, "PBE0-D3(BJ)": 12.1, "r²SCAN-D4": 12.53, "B2GP-PLYP-D3(BJ)": 12.77, "CCSD(T)": 12.74}, "agreement": "They agree on its sign, and span 0.67 eV (6% of ωB97M-V's).", "of_which_eV": {"zero-point": -0.1, "spin–orbit": -0.03}}]}, {"parts": [{"species": "CrOBr2", "name": "dibromooxochromium", "spins": {"CrOBr2": "triplet", "CrOBr2⁺": "doublet", "CrOBr2⁻": "quartet"}, "in_ωB97M-V_eV": {"adiabatic ionisation energy": 10.35, "adiabatic electron affinity": 3.19}}, {"species": "Br", "name": "bromine atom", "spins": {"Br": "doublet", "Br⁺": "triplet", "Br⁻": "singlet"}, "in_ωB97M-V_eV": {"adiabatic ionisation energy": 11.71, "adiabatic electron affinity": 3.23}}], "thresholds": [{"bond dissociation energy at 0 K": "CrOBr3 → CrOBr2 + Br", "eV": {"ωB97M-V": 1.34, "PBE0-D3(BJ)": 1.63, "r²SCAN-D4": 2.21, "B2GP-PLYP-D3(BJ)": 1.5, "CCSD(T)": 1.82}, "agreement": "They agree on its sign, and span 0.87 eV (65% of ωB97M-V's).", "of_which_eV": {"zero-point": -0.04, "spin–orbit": -0.14}}, {"dissociative ionisation": "e⁻ + CrOBr3 → CrOBr2⁺ + Br + 2 e⁻", "eV": {"ωB97M-V": 11.69, "PBE0-D3(BJ)": 11.75, "r²SCAN-D4": 11.84, "B2GP-PLYP-D3(BJ)": 12.08, "CCSD(T)": 11.93}, "agreement": "They agree on its sign, and span 0.39 eV (3% of ωB97M-V's).", "of_which_eV": {"zero-point": -0.04, "spin–orbit": -0.17}, "dissociation_energy_of_CrOBr3⁺_into_these_in_ωB97M-V_eV": 1.81}, {"dissociative ionisation": "e⁻ + CrOBr3 → CrOBr2 + Br⁺ + 2 e⁻", "eV": {"ωB97M-V": 13.05, "PBE0-D3(BJ)": 13.38, "r²SCAN-D4": 14.02, "B2GP-PLYP-D3(BJ)": 13.17, "CCSD(T)": 13.5}, "agreement": "They agree on its sign, and span 0.97 eV (7% of ωB97M-V's).", "of_which_eV": {"zero-point": -0.04, "spin–orbit": -0.19}, "dissociation_energy_of_CrOBr3⁺_into_these_in_ωB97M-V_eV": 3.17}, {"dissociative attachment": "e⁻ + CrOBr3 → CrOBr2⁻ + Br", "eV": {"ωB97M-V": -1.85, "PBE0-D3(BJ)": -1.38, "r²SCAN-D4": -0.48, "B2GP-PLYP-D3(BJ)": -1.38, "CCSD(T)": -1.07}, "agreement": "They agree on its sign, and span 1.37 eV (74% of ωB97M-V's).", "of_which_eV": {"zero-point": -0.06, "spin–orbit": -0.13}, "dissociation_energy_of_CrOBr3⁻_into_these_in_ωB97M-V_eV": 2.81}, {"dissociative attachment": "e⁻ + CrOBr3 → CrOBr2 + Br⁻", "eV": {"ωB97M-V": -1.89, "PBE0-D3(BJ)": -1.63, "r²SCAN-D4": -1.12, "B2GP-PLYP-D3(BJ)": -1.73, "CCSD(T)": -1.44}, "agreement": "They agree on its sign, and span 0.77 eV (41% of ωB97M-V's).", "of_which_eV": {"zero-point": -0.04, "spin–orbit": 0.02}, "dissociation_energy_of_CrOBr3⁻_into_these_in_ωB97M-V_eV": 2.77}, {"ion pair": "e⁻ + CrOBr3 → CrOBr2⁺ + Br⁻ + e⁻", "eV": {"ωB97M-V": 8.46, "PBE0-D3(BJ)": 8.49, "r²SCAN-D4": 8.51, "B2GP-PLYP-D3(BJ)": 8.84, "CCSD(T)": 8.67}, "agreement": "They agree on its sign, and span 0.38 eV (4% of ωB97M-V's).", "of_which_eV": {"zero-point": -0.04, "spin–orbit": -0.01}}]}], "notes": ["In ωB97M-V the lowest dissociative ionisation here is e⁻ + CrOBr3 → CrOBr2⁺ + Br + 2 e⁻, at 11.69 eV. It's the lowest in the other methods too.", "In ωB97M-V the lowest dissociative attachment here is e⁻ + CrOBr3 → CrOBr2 + Br⁻, at -1.89 eV. It's the lowest in the other methods too."]}, "structures": [{"species": "CrOBr3", "spin": "doublet", "⟨S²⟩_in_ωB97M-V": 0.79, "starts_relaxed": {"by the learned potential": 16, "by DFT": 5}, "in_ωB97X-D3(BJ)": {"parts": [{"part": "Cr", "count": 1, "Hirshfeld_charge_e": 0.53, "Hirshfeld_spin": 1.03}, {"part": "O", "count": 1, "distances_Å": {"Cr–O": 1.51}, "Hirshfeld_charge_e": -0.21, "Hirshfeld_spin": -0.13}, {"part": "Br", "count": 1, "distances_Å": {"Cr–Br": 2.264}, "Hirshfeld_charge_e": -0.12, "Hirshfeld_spin": 0.06}, {"part": "Br", "count": 2, "distances_Å": {"Cr–Br": 2.245}, "Hirshfeld_charge_e": -0.1, "Hirshfeld_spin": 0.02}], "angles_degrees": {"Br–Cr–Br": [104, 115], "Br–Cr–O": [105, 113, 114]}, "zero_point_energy_eV": 0.181, "harmonic_wavenumbers_cm⁻¹": "47 80 121 176 231 300 386 394 1184", "atoms_Å": "Cr 0.000 0.000 0.000; O -0.217 1.285 -0.763; Br -1.178 0.247 1.918; Br 2.116 -0.296 0.688; Br -0.953 -1.782 -0.980"}}, {"species": "CrOBr3⁺", "spin": "singlet", "spins_relaxed": ["singlet", "triplet"], "electronic_energies_of_other_low_spins_over_this_one_eV": {"triplet": {"ωB97M-V": 0.08, "PBE0-D3(BJ)": 0.52, "r²SCAN-D4": 1.58, "B2GP-PLYP-D3(BJ)": 3.29}}, "starts_relaxed": {"by the learned potential": 44, "by DFT": 18}, "in_ωB97X-D3(BJ)": {"parts": [{"part": "Cr", "count": 1, "Hirshfeld_charge_e": 0.61}, {"part": "O", "count": 1, "distances_Å": {"Cr–O": 1.496}, "Hirshfeld_charge_e": -0.1}, {"part": "Br", "count": 3, "distances_Å": {"Cr–Br": 2.172}, "Hirshfeld_charge_e": 0.17}], "angles_degrees": {"Br–Cr–Br": [110, 111], "Br–Cr–O": [108, 109]}, "zero_point_energy_eV": 0.209, "harmonic_wavenumbers_cm⁻¹": "103 104 141 260 262 330 470 470 1229", "atoms_Å": "Cr 0.000 0.000 0.000; O -0.130 1.235 -0.834; Br -1.137 0.280 1.830; Br 2.102 -0.302 0.458; Br -0.783 -1.681 -1.132"}}, {"species": "CrOBr3⁻", "spin": "triplet", "⟨S²⟩_in_ωB97M-V": 2.05, "spins_relaxed": ["singlet", "triplet"], "electronic_energies_of_other_low_spins_over_this_one_eV": {"singlet": {"ωB97M-V": 0.51, "PBE0-D3(BJ)": 0.45, "r²SCAN-D4": 0.4, "B2GP-PLYP-D3(BJ)": 0.33, "note": "This is a mixture of spins (⟨S²⟩ is 1.00 in ωB97M-V), so the pure singlet's gap may differ much. It's probably about twice as large."}}, "starts_relaxed": {"by the learned potential": 44, "by DFT": 18}, "in_ωB97X-D3(BJ)": {"parts": [{"part": "Cr", "count": 1, "Hirshfeld_charge_e": 0.42, "Hirshfeld_spin": 1.97}, {"part": "O", "count": 1, "distances_Å": {"Cr–O": 1.537}, "Hirshfeld_charge_e": -0.35, "Hirshfeld_spin": -0.13}, {"part": "Br", "count": 3, "distances_Å": {"Cr–Br": 2.37}, "Hirshfeld_charge_e": -0.36, "Hirshfeld_spin": 0.06}], "angles_degrees": {"Br–Cr–Br": [106], "Br–Cr–O": [112]}, "zero_point_energy_eV": 0.166, "harmonic_wavenumbers_cm⁻¹": "66 66 100 194 196 251 346 347 1109", "atoms_Å": "Cr 0.000 0.000 0.000; O -0.081 1.198 -0.959; Br -1.201 0.372 2.009; Br 2.228 -0.502 0.635; Br -0.886 -1.981 -0.955"}}], "notes_on_the_results": {"doubts": ["ωB97M-V is 1.10 eV from CCSD(T) for e⁻ + CrOBr3 → CrBr3⁻ + O (and over 0.35 eV for the anion's vertical detachment energy, the adiabatic electron affinity, the vertical electron affinity, the adiabatic ionisation energy, the vertical ionisation energy and 9 more thresholds), so the main value is unsure.", "CCSD(T) is unsure, since its triples move it by 2.24 eV for e⁻ + CrOBr3 → CrBr3⁻ + O (and over 0.6 eV for the anion's vertical detachment energy, the adiabatic electron affinity, the vertical electron affinity, the adiabatic ionisation energy, the vertical ionisation energy and 9 more thresholds).", "The double hybrid lies 2.42 eV outside the other functionals' range for the vertical ionisation energy (and over 0.6 eV for the anion's vertical detachment energy and the adiabatic ionisation energy). Either side may be wrong, as where one determinant describes a species badly.", "In the reference determinant of B2GP-PLYP-D3(BJ), CrOBr3 is a mixture of spins (⟨S²⟩ is 1.39, against 0.75 for a pure doublet), which makes B2GP-PLYP-D3(BJ) less sure.", "The triplet of CrOBr3⁺ lies too close to its singlet to be sure of its spin.", "The quintet of CrBr3⁺ lies too close to its triplet to be sure of its spin.", "The methods disagree on the spin of CrBr3⁺: the singlet is lower in B2GP-PLYP-D3(BJ), by up to 0.56 eV. The relaxed CrBr3⁺ is taken as the triplet in every method.", "In ωB97M-V, CrBr3⁺ is a mixture of spins (⟨S²⟩ is 2.22, against 2.00 for a pure triplet), and no energy is corrected for that.", "In the reference determinant of CCSD(T), CrOBr2 is a mixture of spins (⟨S²⟩ is 2.16, against 2.00 for a pure triplet), which makes CCSD(T) and B2GP-PLYP-D3(BJ) less sure.", "In ωB97M-V, CrOBr2⁺ is a mixture of spins (⟨S²⟩ is 0.98, against 0.75 for a pure doublet), and no energy is corrected for that.", "In the reference determinant of CCSD(T), CrOBr3 at the anion's structure is a mixture of spins (⟨S²⟩ is 1.29, against 0.75 for a pure doublet), which makes CCSD(T) and B2GP-PLYP-D3(BJ) less sure.", "In B2GP-PLYP-D3(BJ), CrOBr3 at the anion's structure slid away from the electronic state that it started in."]}, "run_times": ["search over shapes, conformers and spins, with the learned potential OrbMol-v2, 2 runs (4 to 5 atoms): 13 s each on 4 vCPUs (AMD EPYC).", "ωB97X-D3(BJ) relaxations of a neutral species, with its vibrations, and its single points in four functionals and with spin–orbit coupling, and its ions at that structure, its Hartree–Fock orbitals and its dipole in small fields, in PySCF (5 atoms): 2,232 s on 8 vCPUs (AMD EPYC).", "CCSD(T) in a quadruple-zeta basis, in PySCF, 18 runs (4 to 5 atoms): 291 to 2,795 s each on 16 vCPUs (AMD EPYC, Intel Xeon).", "search over the ions' shapes, conformers and spins, with the learned potential OrbMol-v2, 3 runs (4 to 5 atoms): 26 to 35 s each on 4 vCPUs (AMD EPYC).", "ωB97X-D3(BJ) relaxations of a cation, with its vibrations, and its single points in four functionals and with spin–orbit coupling, in PySCF (5 atoms): 4,007 s on 8 vCPUs (AMD EPYC).", "ωB97X-D3(BJ) relaxations of an anion, with its vibrations, and its single points in four functionals and with spin–orbit coupling, in PySCF (5 atoms): 1,962 s on 8 vCPUs (AMD EPYC).", "ωB97X-D3(BJ) relaxations of a cation, with a single point in ωB97M-V, in PySCF, 2 runs (4 to 5 atoms): 101 to 147 s each on 4 vCPUs (AMD EPYC).", "ωB97X-D3(BJ) relaxations of a neutral species, with its vibrations, and its single points in four functionals and with spin–orbit coupling, and its ions at that structure, its Hartree–Fock orbitals and its dipole in small fields, in PySCF, 4 runs (1 to 4 atoms): 18 to 2,174 s each on 4 vCPUs (AMD EPYC).", "ωB97X-D3(BJ) relaxations of a cation, with its vibrations, and its single points in four functionals and with spin–orbit coupling, in PySCF, 4 runs (1 to 4 atoms): 7 to 4,285 s each on 4 vCPUs (AMD EPYC).", "ωB97X-D3(BJ) relaxations of an anion, with its vibrations, and its single points in four functionals and with spin–orbit coupling, in PySCF, 4 runs (1 to 4 atoms): 10 to 2,079 s each on 4 vCPUs (AMD EPYC, Intel Xeon).", "CCSD(T) in a quadruple-zeta basis, in PySCF, 6 runs (1 atoms): 5 to 16 s each on 4 vCPUs (AMD EPYC)."]}